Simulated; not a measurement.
{"formula": "Ag2In2Te3S", "space_group": "C2", "property": "lattice thermal conductivity", "of": {"temperature_K": 300}, "method": {"name": "the phonons' Boltzmann equation with three-phonon, four-phonon and isotope scattering, and wave-like tunnelling between branches, on forces from r²SCAN+rVV10", "program": "The DFT code, phono3py 4.13 and FourPhonon 1.3, with our own scripts for the force constants", "known_error": "In our test of r²SCAN near 300 K on 7 crystals with such strongly damped phonons, it was typically a factor of 1.4 from the measured value, and mostly too low."}, "notes": ["Te and S are ordered here on sites with like surroundings, over which a real sample may mix them at random. The conductivity is the ordered model's. Scattering by disorder is left out, so the disordered alloy's may be several times lower, above all where it mixes unlike masses.", "The conductivity is a mean over directions, for the perfect lattice as it is at 0 K, whether or not that survives to this temperature.", "The force constants were fitted to the forces in 178 randomly displaced supercells, with Born charges found by perturbation theory with r²SCAN.", "The strongest bonds set the cubic forces' share, which says little of a loosely held atom.", "The carriers' medians are weighted by the heat that each mode carries, and that of the free path needn't be the product of the other two. These medians follow whichever modes still carry the heat, so more scattering can raise them.", "Branches are counted from the lowest at each wavevector.", "The phonons' mesh has 1,430 wavevectors, and a listed mode's share of the heat is that of all its equivalent wavevectors together. The modes nearest Γ also stand for the longer waves that the mesh misses, so their shares, and those of the lowest frequencies, depend on the mesh. The four-phonon rates are sampled at random, so the lifetime and share of a mode that is scattered mostly that way can be far off.", "Tunnelling between branches is in the conductivity, and is left out of the shares of the heat and of the medians.", "The grains' walls are taken to scatter every phonon. The values by axis within one grain have the bulk crystal's tunnelling.", "An element's sites are numbered in the order in which the structure lists them.", "Wavevectors q are in the reciprocal axes of the conventional cell.", "The values leave out spin–orbit coupling.", "The remaining notes are on the crystal's structure and ground state.", "r²SCAN+rVV10 puts Cu's and Ag's filled d levels too high, so such a compound's gap is typically 0.6 to 1.1 eV too narrow, and can close.", "With spin–orbit coupling a gap in r²SCAN+rVV10 is usually too narrow, so it needn't be nearer the real one than the gap without."], "caution": "Some of these results are doubtful; see the notes after them.", "values": {"conductivity_W_per_m_K": 0.83, "conductivity_by_axis_W_per_m_K": {"a": 0.88, "b": 0.88, "c": 0.82}, "principal_conductivities_W_per_m_K": [0.71, 0.88, 0.91], "isotopically_pure_conductivity_W_per_m_K": 0.84, "conductivity_in_100_nm_grains_W_per_m_K": 0.59, "conductivity_by_axis_within_one_100_nm_grain_W_per_m_K": {"a": 0.63, "b": 0.61, "c": 0.56}, "frequency_below_which_heat_is_carried_in_100_nm_grains_cm-1": {"50%": 27, "90%": 76}, "percent_of_heat_by_the_lowest_three_branches_in_100_nm_grains": 54, "lattice_thermal_diffusivity_mm2_per_s": 0.64, "isochoric_heat_capacity_MJ_per_m3_K": 1.3, "heat_carriers": {"median_free_path_nm": 34, "median_speed_km_per_s": 1.5, "median_lifetime_ps": 21, "percent_of_heat_capacity_that_carries_half_the_heat": 0.48}, "frequency_below_which_heat_is_carried_cm-1": {"50%": 17, "90%": 67}, "percent_of_heat_by_frequency_cm-1": {"0 to 10": 20, "10 to 20": 35, "20 to 30": 11, "30 to 40": 9, "40 to 50": 8, "50 to 60": 3, "60 to 70": 4, "70 to 80": 4, "80 to 90": 2, "over 90": 3}, "percent_of_heat_by_branch": {"1": 30, "2": 32, "3": 6, "4": 4, "5": 6, "6": 5, "7 to 24": 18}, "modes_that_carry_the_most_heat": [{"branch": 2, "at": "q = (0, 1/11, 1/13)", "equivalent_wavevectors": 4, "frequency_cm-1": 11, "speed_km_per_s": 2.1, "lifetime_ps": 88, "percent_of_heat": 3.8}, {"branch": 2, "at": "q = (0, 1/11, 0)", "equivalent_wavevectors": 2, "frequency_cm-1": 9, "speed_km_per_s": 1.8, "lifetime_ps": 200, "percent_of_heat": 3.7}, {"branch": 1, "at": "q = (0, 0, 1/13)", "equivalent_wavevectors": 2, "frequency_cm-1": 6, "speed_km_per_s": 1.8, "lifetime_ps": 210, "percent_of_heat": 3.5}, {"branch": 2, "at": "q = (1/5, 1/11, −1/13)", "equivalent_wavevectors": 4, "frequency_cm-1": 10, "speed_km_per_s": 1.6, "lifetime_ps": 97, "percent_of_heat": 2.5}, {"branch": 2, "at": "q = (1/5, 0, 0)", "equivalent_wavevectors": 2, "frequency_cm-1": 10, "speed_km_per_s": 1.7, "lifetime_ps": 140, "percent_of_heat": 2.4}, {"branch": 1, "at": "q = (1/5, 0, −1/13)", "equivalent_wavevectors": 2, "frequency_cm-1": 6, "speed_km_per_s": 1.4, "lifetime_ps": 210, "percent_of_heat": 2.4}, {"branch": 1, "at": "q = (0, 1/11, 0)", "equivalent_wavevectors": 2, "frequency_cm-1": 8, "speed_km_per_s": 1.6, "lifetime_ps": 160, "percent_of_heat": 2.3}, {"branch": 2, "at": "q = (1/5, 0, −1/13)", "equivalent_wavevectors": 2, "frequency_cm-1": 11, "speed_km_per_s": 1.9, "lifetime_ps": 79, "percent_of_heat": 1.8}], "heat_capacity_weighted_anharmonic_linewidth_percent_of_frequency": 5.7, "cubic_forces_at_classical_thermal_displacements_percent_of_harmonic": 24, "four_phonon_percent_of_heat_carrying_phonons_scattering": 29, "tunnelling_percent_of_conductivity": 11}, "structure": {"cell": {"a": 13.753, "b": 6.366, "c": 6.272, "beta": 116.12}, "sites": [["Ag", "4c", 0.1113, 0, 0.8247], ["In", "4c", 0.1216, 0.4691, 0.3816], ["Te", "2a", 0, 0.735, 0], ["Te", "4c", 0.248, 0.2225, 0.2353], ["S", "2b", 0, 0.2532, 0.5]], "relaxed_in": "r²SCAN+rVV10", "starting_structure": "a calculated one, made by putting other elements into a structure from the Materials Project or the Crystallography Open Database and relaxing it with the learned potential PET-OMat"}, "ground_state": {"method": "r²SCAN+rVV10", "program": "dft", "energy_above_hull_meV_per_atom": 22, "magnetic_order": "none"}, "notes_on_the_results": {"notes": ["The direction of the lowest principal value lies 23° from the normal to a and b.", "The conductivity would be 46% higher without four-phonon scattering, and 1% lower in the relaxation-time approximation.", "Our own correction for the longest sound waves, which phono3py's mesh samples poorly, gives 13% of the conductivity.", "Tunnelling isn't calculated again for the mean values without four-phonon scattering, with one isotope of each element and in grains, but is held at 0.09 W/(m K).", "By the fitted force constants, the lowest optical mode at Γ is 23 cm⁻¹, with 61% of its kinetic energy on Ag and 28% on Te (19% on Te2); and the lowest mode of the waves that double the cell, at the zone-boundary point q = (1, 0, 0), is 24 cm⁻¹, with 65% of its kinetic energy on Ag and 34% on Te (27% on Te2). Under 40 cm⁻¹ the fit can be off by tens of cm⁻¹, and can hide a weak instability.", "At 300 K its phonons are strongly damped. Heat then also shifts their frequencies, which is left out, and can change the value by a third or more.", "A separate calculation of its harmonic spectrum, by frozen waves, found no imaginary mode at its own wavevectors."]}, "run_times": {"this_property": ["Drawing of randomly displaced supercells: 2 s on 4 vCPUs (AMD EPYC).", "r²SCAN+rVV10 single point, 158 runs: from 7 s (32 atoms, 2×2×2 k-mesh) to 29 s (32 atoms, 12 k-points) on 16 vCPUs, summing to 37 min.", "r²SCAN+rVV10 single point, 24 runs (24 atoms, 9 k-points): 21 to 35 s each on 4 vCPUs (AMD EPYC), summing to 11 min.", "r²SCAN DFPT permittivity and Born charges with their ground state (8 atoms, 147 k-points, further k-points of its own for the field's response): 88 s on 16 vCPUs (Intel Xeon).", "phono3py and FourPhonon, phonon Boltzmann transport with three-phonon scattering and randomly sampled four-phonon processes, after a fit of force constants to given forces (8 atoms, 1,430 three-phonon q-points): 5.5 min on 16 vCPUs (Intel Xeon).", "Together these used 12 vCPU-hours."]}}